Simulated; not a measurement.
{"formula": "La5Si4", "space_group": "P4_12_12", "property": "a calculation that gave no result", "of": {"calculation": "small strains"}, "method": {"name": "small strains, for the crystal as relaxed in r²SCAN", "program": "The DFT code for the ground state"}, "caution": "The crystal's structure or ground state is in some doubt; see the notes after the results.", "structure": {"cell": {"a": 8.048, "c": 15.755}, "sites": [["La", "4a", 0.1924, 0.1924, 0], ["La", "8b", 0.011, 0.6206, 0.697], ["La", "8b", 0.0225, 0.1261, 0.6255], ["Si", "8b", 0.0797, 0.2895, 0.809], ["Si", "8b", 0.1705, 0.8042, 0.9565]], "relaxed_in": "r²SCAN", "starting_structure": "a measured one from the Crystallography Open Database"}, "ground_state": {"method": "r²SCAN", "program": "dft", "energy_above_hull_meV_per_atom": 6, "magnetic_order": "ferromagnetic", "kind_of_order_is_decided_in_this_method": false}, "notes_on_the_results": {"notes": ["A strained cell's electrons did not reach self-consistency.", "The remaining notes are on the crystal's structure and ground state.", "The magnetic order is undecided, since the lowest states are too close to rank with confidence. DFT often gives a metal weak moments that the real one lacks, so this one's may not be real."]}, "run_times": {"this_calculation": ["r²SCAN relaxation in a fixed cell for the elastic constants, with its SCF unconverged, 4 runs (36 atoms, 320 k-points, spin-polarised): 49 min to 2.0 h each on 32 vCPUs (AMD EPYC), summing to 5.6 h."]}}